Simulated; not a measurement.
{"formula": "Cs2OsOCl5", "space_group": "I4mm", "property": "altermagnetism and spin splitting", "method": {"name": "r²SCAN+rVV10", "program": "dft", "known_error": "Its classing of a given order agreed with a second analysis for all 137 antiferromagnets in our tests, so it is as sure as the calculated order and structure."}, "notes": ["The values leave out spin–orbit coupling.", "The remaining notes are on the crystal's structure and ground state.", "Without a U, the gap in r²SCAN+rVV10 of a compound with moments on an open d shell can be several times too narrow.", "The magnetic orders were compared without spin–orbit coupling, which is strong on Os, and can change which is lowest.", "r²SCAN+rVV10 can choose the wrong magnetic order, or give one to a crystal that really has none."], "values": {"is_altermagnet": false, "largest_spin_moment_within_a_sphere_μB": 1.0}, "structure": {"cell": {"a": 6.926, "c": 10.507}, "sites": [["Cs", "4b", 0, 0.5, 0], ["Os", "2a", 0, 0, 0.2395], ["O", "2a", 0, 0, 0.0684], ["Cl", "2a", 0, 0, 0.4743], ["Cl", "8c", 0.2392, 0.2392, 0.2478]], "relaxed_in": "r²SCAN+rVV10", "starting_structure": "a calculated one from the Alexandria database"}, "ground_state": {"method": "r²SCAN+rVV10", "program": "dft", "energy_above_hull_meV_per_atom": 37, "magnetic_order": "antiferromagnetic"}, "notes_on_the_results": {"notes": ["In the calculated order, spins are opposed in all of the Os–Os pairs at 6.93 Å and in half at 7.18 Å. The real crystal's pattern can be another.", "It isn't an altermagnet, since a translation takes one spin's atoms to the other's, which makes the two spins' bands the same at every k-point. None of the orders that were searched is one."]}}